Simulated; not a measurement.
{"subject": "Diffusion of the Si interstitial along the coincidence interface of tetragonal MoSi2(110) with O-terminated α-quartz SiO2(0001)", "series": ["Interstitials diffusing along the coincidence interface of tetragonal MoSi2(110) with O-terminated α-quartz SiO2(0001), in which the moving element changes", "Diffusion of the Si interstitial along interfaces of MoSi2 (C11b), in which the liner or cap changes"], "method": "Plane-wave PAW r²SCAN, at a cutoff of 540 eV, with no spin–orbit coupling, zero-point energy, tunnelling or entropy. The periodic cell has 260 sites and one defect, 13.6 Å from its images. Its size is fixed, as are the atoms at its second interface, 11.6 Å away. The perfect crystal's cell has 81 sites, and meshes that are about as dense. The perfect crystal's lowest form was also relaxed in r²SCAN in a cell of 432 sites. That changes its lowest energy by -0.67 eV in r²SCAN, -0.54 eV in PBEsol and -0.50 eV in RPBE, and the segregation energies count from there. The perfect crystal's barriers are still the smaller cell's. A learned potential proposed the defect's forms and the hops between them, some of several atoms at once, from 4.5 Å into the MoSi2, where heights are negative, to 1.0 Å beyond the interface. Any Si site of the SiO2 in that zone counted as the wire's do. An optimiser of ours then relaxed on r²SCAN's forces the forms that might be lowest, and the forms and saddles of the lowest routes, aiming at 0.03 eV/Å, on 2 k-points and with a Gaussian smearing of 0.25 eV. Those runs had no spin. For some lesser hop it found only a path that stays under the route's top, and no saddle. Hops in which atoms pass from site to site in a ring round the cell, or that take an antisite about half its width from the rest of the defect, were left out. Each relaxed hop was traced from end to end, in steps that move no atom by more than about 1 Å, so a short one may have no points but its ends and its top. No frequencies were calculated. Each energy is a single point on 16 k-points, with a search for lower electronic states, extrapolated from a smearing of 0.15 eV. There the program solves a few k-points and interpolates to the rest, and the search's trials take a coarser mesh. The other methods are such single points on r²SCAN's deciding structures, on 16 k-points, scaled to their own volume of MoSi2: PBEsol (510 eV, lengths × 0.9978) and RPBE (510 eV, lengths × 1.0101). Lengths, charges and moments are r²SCAN's. A route is a chain of hops that carries the defect on without end, at least partly along the named direction, and its migration barrier is its highest point over that defect's lowest form. Forms with Si on the other element's site, beside an extra atom of that, were sought too, and a barrier counts from one if it's lowest. Hops to them weren't sought systematically, though any that turned up count, and that atom wasn't followed away. The clean interface has the crystal's composition, and a strongly bound defect may mean that a real one doesn't. Each migration barrier counts from the lowest state in its own cell, so where the interface binds the mover it can have a higher one than the crystal and still carry more.", "known_errors": "In random cases without a gap, a second search, twice as hard and on another potential, changed the easiest direction's value by 0.03 eV on average (2% of the mean value), and by over 0.1 eV in 4 of 32, and the other direction's by 0.02 eV on average (1% of the mean value), and by over 0.1 eV in 3 of 32. In tests, mostly of metals' grain boundaries, a new search in a cell of about twice the area changed the easiest direction's value by 0.15 eV on average (8% of the mean value), and by over 0.1 eV in 7 of 12, and the other direction's by 0.13 eV on average (6% of the mean value), and by over 0.1 eV in 3 of 11. One ordered boundary or interface at 0 K isn't a real one, which is more disordered and has many routes. In MoSi2 and WSi2 a defect's energy can converge slowly with the cell's size. So a weak binding's sign may differ at a lower coverage. ", "lab_check": "This sort missed its lab check, of activation energies along wires' interfaces. Differences between liners or caps were off by 0.39 eV, or 128% of their measured size. Real liners and caps are often amorphous, and ours are crystals.", "clean_interface": {"method": "r²SCAN", "surface_cells_of_wire_and_partner": [9, 7], "angle_between_their_shortest_lattice_vectors_deg": 19.0, "wire_strain_percent": 0, "partner_principal_strains_percent": [4.4, 4.0], "wire_thickness_A": 11.6, "partner_thickness_A": 11.3, "wire_atoms_in_a_full_layer": 27, "wire_atoms_added_at_the_interface": 6, "wires_outer_layers": [{"atoms": 6, "spacing_from_the_partners_first_layer_A": 0.84}, {"atoms": 27, "spacing_from_the_partners_first_layer_A": 2.99}], "pairs_across_the_interface": {"Mo-O": {"shortest_A": 1.95, "within_2.64_A": {"pairs_per_nm2": 2.5, "mean_A": 2.26}}, "Mo-Si": {"shortest_A": 3.43}, "Si-O": {"shortest_A": 1.62, "within_2.12_A": {"pairs_per_nm2": 7.5, "mean_A": 1.64}}, "Si-Si": {"shortest_A": 2.95}}, "work_of_parting_one_layer_within_the_wire_J_m2": 3.98, "partner": "Every layer of it has distorted, by 0.36 to 0.96 Å.", "found_by": "learned potentials' searches over translations and the number of the wire's formula units, with the lowest forms relaxed in r²SCAN. The orientation and termination were chosen, and the interface was kept sharp.", "antisites": "The clean interface already has Mo on a site of the crystal's Si (1.3 Å from the plane). Sites here are named by their atoms in the clean cell. So a guest or vacancy in such an atom's place is really on the other sublattice, and its binding includes that antisite's removal, while the other element in its place restores the crystal's order."}, "in_the_perfect_crystal": [{"defect": "the Si interstitial", "searched": {"PET-MAD": {"starts": 91, "forms": 2, "paths": 93}, "r²SCAN": {"forms": 1, "paths": 1, "further_tops_looked_at": 4}}, "forms": [{"form": "A", "atoms_between_sites": ["Si"], "Si_atom_farthest_off_a_site": {"neighbours_A": {"Si": [2.18, 2.18, 2.18, 2.18], "Mo": [2.52, 2.53, 2.53, 2.53]}, "next_atom_beyond_those_A": 3.62, "Voronoi_volume_A3": 10.6, "from_the_nearest_Si_site_A": 1.73}, "host_atoms_well_off_their_sites": 1, "over_the_lowest_form_eV": {"r²SCAN": 0.0}}], "main_hops": [{"hop": 1, "between_forms": ["A", "A"], "atoms_that_move_A": [["Si", 1.35], ["Si", 1.35]], "Si_at_the_top": {"neighbours_A": {"Si": [2.23, 2.23, 2.25, 2.33], "Mo": [2.41, 2.41, 2.52]}, "next_atom_beyond_those_A": 3.04, "Voronoi_volume_A3": 11.7}, "top_over_its_two_ends_eV": {"r²SCAN": [0.42, 0.42]}, "top_over_the_lowest_form_eV": {"r²SCAN": 0.42}}], "lowest_route_in_any_direction": {"hops_in_a_repeat": 1, "repeat_A": 3.2, "highest_hop": 1, "migration_barrier_eV": {"r²SCAN": 0.42, "PBEsol": 0.41, "RPBE": 0.38}}}], "at_the_interface": [{"defect": "the Si interstitial", "searched": {"PET-MAD": {"starts": 396, "forms": 112, "paths": 567}, "r²SCAN": {"forms": 22, "paths": 10, "further_tops_looked_at": 14}}, "forms": [{"form": "A", "atoms_between_sites": ["Mo", "O", "Si"], "Si_atom_farthest_off_a_site": {"height_A": 0.6, "neighbours_A": {"O": [1.62, 1.63]}, "next_atom_beyond_those_A": 2.3, "Voronoi_volume_A3": 17.1, "from_the_nearest_Si_site_A": 2.92, "Bader_charge_e": 1.79}, "host_atoms_well_off_their_sites": 2, "over_the_lowest_form_eV": {"r²SCAN": 0.0}}, {"form": "B", "atoms_between_sites": ["Si"], "Si_atom_farthest_off_a_site": {"height_A": -0.09, "neighbours_A": {"Si": [2.27, 2.29, 2.41, 2.55], "Mo": [2.78]}, "next_atom_beyond_those_A": 2.91, "Voronoi_volume_A3": 17.1, "from_the_nearest_Si_site_A": 2.08, "Bader_charge_e": 0.2}, "host_atoms_well_off_their_sites": 1, "over_the_lowest_form_eV": {"r²SCAN": 0.65}}, {"form": "C", "atoms_between_sites": ["Si"], "Si_atom_farthest_off_a_site": {"height_A": -0.09, "neighbours_A": {"Si": [2.27, 2.29, 2.41, 2.56], "Mo": [2.77]}, "next_atom_beyond_those_A": 2.92, "Voronoi_volume_A3": 17.1, "from_the_nearest_Si_site_A": 2.08, "Bader_charge_e": 0.2}, "host_atoms_well_off_their_sites": 1, "over_the_lowest_form_eV": {"r²SCAN": 0.65}}, {"form": "D", "atoms_between_sites": ["Si"], "Si_atom_farthest_off_a_site": {"height_A": -0.09, "neighbours_A": {"Si": [2.27, 2.29, 2.41, 2.57], "Mo": [2.77]}, "next_atom_beyond_those_A": 2.92, "Voronoi_volume_A3": 17.2, "from_the_nearest_Si_site_A": 2.09, "Bader_charge_e": 0.19}, "host_atoms_well_off_their_sites": 1, "over_the_lowest_form_eV": {"r²SCAN": 0.66}}, {"form": "E", "atoms_between_sites": ["Si"], "Si_atom_farthest_off_a_site": {"height_A": 0.15, "neighbours_A": {"O": [1.73]}, "next_atom_beyond_those_A": 2.33, "Voronoi_volume_A3": 17.1, "from_the_nearest_Si_site_A": 2.34, "Bader_charge_e": 0.45}, "host_atoms_well_off_their_sites": 1, "over_the_lowest_form_eV": {"r²SCAN": 0.83}}, {"form": "F", "atoms_between_sites": ["Si"], "Si_atom_farthest_off_a_site": {"height_A": -0.12, "neighbours_A": {"Si": [2.26, 2.27]}, "next_atom_beyond_those_A": 2.6, "Voronoi_volume_A3": 17.8, "from_the_nearest_Si_site_A": 2.04, "Bader_charge_e": -0.08}, "host_atoms_well_off_their_sites": 1, "over_the_lowest_form_eV": {"r²SCAN": 0.86}}, {"form": "G", "atoms_between_sites": ["O", "Si"], "Si_atom_farthest_off_a_site": {"height_A": 0.01, "neighbours_A": {"O": [1.78]}, "next_atom_beyond_those_A": 2.26, "Voronoi_volume_A3": 16.0, "from_the_nearest_Si_site_A": 2.16, "Bader_charge_e": 0.34}, "host_atoms_well_off_their_sites": 1, "over_the_lowest_form_eV": {"r²SCAN": 0.94}}, {"form": "H", "atoms_between_sites": ["Si"], "Si_atom_farthest_off_a_site": {"height_A": 0.15, "neighbours_A": {"Si": [2.34, 2.4, 2.5, 2.56], "Mo": [2.75]}, "next_atom_beyond_those_A": 3.06, "Voronoi_volume_A3": 19.0, "from_the_nearest_Si_site_A": 2.21, "Bader_charge_e": -0.2}, "host_atoms_well_off_their_sites": 1, "over_the_lowest_form_eV": {"r²SCAN": 1.01}}, {"form": "I", "atoms_between_sites": ["Si", "Si"], "Si_atom_farthest_off_a_site": {"height_A": 0.08, "neighbours_A": {"Si": [2.33, 2.36, 2.47], "Mo": [2.7]}, "next_atom_beyond_those_A": 3.08, "Voronoi_volume_A3": 21.2, "from_the_nearest_Si_site_A": 2.16, "Bader_charge_e": -0.16}, "host_atoms_well_off_their_sites": 2, "over_the_lowest_form_eV": {"r²SCAN": 1.11}}, {"form": "J", "atoms_between_sites": ["Si"], "Si_atom_farthest_off_a_site": {"height_A": 0.02, "neighbours_A": {"Si": [2.36, 2.41, 2.7], "Mo": [2.6]}, "next_atom_beyond_those_A": 3.12, "Voronoi_volume_A3": 20.7, "from_the_nearest_Si_site_A": 2.14, "Bader_charge_e": -0.13}, "host_atoms_well_off_their_sites": 1, "over_the_lowest_form_eV": {"r²SCAN": 1.36}}, {"form": "K", "atoms_between_sites": ["Si"], "Si_atom_farthest_off_a_site": {"height_A": 0.28, "neighbours_A": {"Si": [2.39, 2.39, 2.45], "Mo": [2.48, 2.61]}, "next_atom_beyond_those_A": 2.97, "Voronoi_volume_A3": 16.9, "from_the_nearest_Si_site_A": 2.24, "Bader_charge_e": -0.36}, "host_atoms_well_off_their_sites": 1, "over_the_lowest_form_eV": {"r²SCAN": 1.42}}, {"form": "L", "atoms_between_sites": ["Si", "Si"], "Si_atom_farthest_off_a_site": {"height_A": 0.45, "neighbours_A": {"O": [1.82]}, "next_atom_beyond_those_A": 2.43, "Voronoi_volume_A3": 17.5, "from_the_nearest_Si_site_A": 2.35, "Bader_charge_e": 0.54}, "host_atoms_well_off_their_sites": 2, "over_the_lowest_form_eV": {"r²SCAN": 1.48}}, {"form": "M", "atoms_between_sites": ["O", "Si"], "Si_atom_farthest_off_a_site": {"height_A": -0.14, "neighbours_A": {"Si": [2.32, 2.33, 2.35], "Mo": [2.46]}, "next_atom_beyond_those_A": 2.85, "Voronoi_volume_A3": 20.2, "from_the_nearest_Si_site_A": 2.12, "Bader_charge_e": -0.16}, "host_atoms_well_off_their_sites": 2, "over_the_lowest_form_eV": {"r²SCAN": 1.64}}, {"form": "N", "atoms_between_sites": ["Si", "Si"], "Si_atom_farthest_off_a_site": {"height_A": 0.28, "neighbours_A": {"O": [1.66]}, "next_atom_beyond_those_A": 2.29, "Voronoi_volume_A3": 14.8, "from_the_nearest_Si_site_A": 2.11, "Bader_charge_e": 0.5}, "host_atoms_well_off_their_sites": 2, "over_the_lowest_form_eV": {"r²SCAN": 1.79}}, {"form": "O", "atoms_between_sites": ["Si", "Si"], "Si_atom_farthest_off_a_site": {"height_A": 0.53, "neighbours_A": {"O": [1.75]}, "next_atom_beyond_those_A": 2.48, "Voronoi_volume_A3": 18.0, "from_the_nearest_Si_site_A": 2.27, "Bader_charge_e": 0.8}, "host_atoms_well_off_their_sites": 2, "over_the_lowest_form_eV": {"r²SCAN": 2.32}}], "main_hops": [{"hop": 1, "between_forms": ["H", "M"], "atoms_that_move_A": [["Si", 2.36]], "Si_at_the_top": {"height_A": -0.04, "neighbours_A": {"Si": [2.3], "Mo": [2.39]}, "next_atom_beyond_those_A": 2.76, "Voronoi_volume_A3": 21.3, "Bader_charge_e": -0.01}, "top_over_its_two_ends_eV": {"r²SCAN": [1.3, 0.66]}, "top_over_the_lowest_form_eV": {"r²SCAN": 2.3}}, {"hop": 2, "between_forms": ["N", "B"], "atoms_that_move_A": [["Si", 2.86], ["Si", 1.12]], "Si_at_the_top": {"height_A": 0.25, "neighbours_A": {"O": [2.19], "Mo": [2.41, 2.87], "Si": [2.6, 2.74]}, "next_atom_beyond_those_A": 3.0, "Voronoi_volume_A3": 20.3, "Bader_charge_e": 0.3}, "top_over_its_two_ends_eV": {"r²SCAN": [0.73, 1.87]}, "top_over_the_lowest_form_eV": {"r²SCAN": 2.52}}, {"hop": 3, "between_forms": ["O", "D"], "atoms_that_move_A": [["Si", 2.26], ["Si", 1.08]], "Si_at_the_top": {"height_A": 0.54, "neighbours_A": {"O": [1.74, 1.84]}, "next_atom_beyond_those_A": 2.5, "Voronoi_volume_A3": 15.7, "Bader_charge_e": 1.26}, "top_over_its_two_ends_eV": {"r²SCAN": [0.22, 1.88]}, "top_over_the_lowest_form_eV": {"r²SCAN": 2.54}}, {"hop": 4, "between_forms": ["O", "L"], "atoms_that_move_A": [["Si", 1.84]], "Si_at_the_top": {"height_A": 0.09, "neighbours_A": {"O": [1.67]}, "next_atom_beyond_those_A": 2.32, "Voronoi_volume_A3": 15.6, "Bader_charge_e": 0.58}, "top_over_its_two_ends_eV": {"r²SCAN": [0.24, 1.08]}, "top_over_the_lowest_form_eV": {"r²SCAN": 2.57}}], "lowest_route_along_[-111]": {"hops_in_a_repeat": 11, "repeat_A": {"[-111]": 6.81, "the normal to [-111]": 11.76}, "highest_hop": 4, "migration_barrier_eV": {"r²SCAN": 2.57, "PBEsol": 2.02, "RPBE": 2.45}}, "lowest_route_along_the_normal_to_[-111]": {"hops_in_a_repeat": 11, "repeat_A": {"[-111]": 6.81, "the normal to [-111]": 11.76}, "highest_hop": 4, "migration_barrier_eV": {"r²SCAN": 2.57, "PBEsol": 2.02, "RPBE": 2.45}}}], "result": {"in the perfect crystal": {"migration_barrier_eV": {"r²SCAN": 0.42, "PBEsol": 0.41, "RPBE": 0.38}}, "along [-111]": {"migration_barrier_eV": {"r²SCAN": 2.57, "PBEsol": 2.02, "RPBE": 2.45}}, "along the normal to [-111]": {"migration_barrier_eV": {"r²SCAN": 2.57, "PBEsol": 2.02, "RPBE": 2.45}}, "segregation_energy_eV_negative_if_bound": {"r²SCAN": -5.86, "PBEsol": -5.63, "RPBE": -5.52}, "easiest_top_over_the_lowest_state_in_the_perfect_crystal_eV": {"r²SCAN": -3.3, "PBEsol": -3.6, "RPBE": -3.07}, "easiest_direction_less_the_perfect_crystal_eV": {"r²SCAN": 2.15, "PBEsol": 1.61, "RPBE": 2.07}, "agreement": "The methods agree on the sign. In r²SCAN, PBEsol and RPBE the migration barrier is higher along the interface. They span 0.54 eV, or 25% of the largest.", "with_the_segregation_energy_counted": {"about": "That difference plus the segregation energy is the change in the activation energy of the flux that this defect carries, while it's dilute and in equilibrium with the perfect crystal. A strongly bound one soon fills its sites, and then gains less. Another defect may carry more.", "easiest_direction_less_the_perfect_crystal_eV": {"r²SCAN": -3.72, "PBEsol": -4.02, "RPBE": -3.45}, "agreement": "The methods agree on the sign. In r²SCAN, PBEsol and RPBE that flux has a lower activation energy along the interface. They span 0.57 eV, or 14% of the largest."}, "log10_rates": {"about": "The common logarithm of (kT/h) exp(−E/kT), per second, with that migration barrier as E. The prefactor is assumed, and entropies and correlation are left out, so it may be off by a few powers of ten. It's for a defect that is already there.", "at_100_C": {"easiest direction": {"r²SCAN": -21.8, "PBEsol": -14.4, "RPBE": -20.2, "spread": 7.4}, "perfect crystal": {"r²SCAN": 7.2, "PBEsol": 7.4, "RPBE": 7.8, "spread": 0.6}}, "at_400_C": {"easiest direction": {"r²SCAN": -6.1, "PBEsol": -2.0, "RPBE": -5.2, "spread": 4.1}, "perfect crystal": {"r²SCAN": 10.0, "PBEsol": 10.1, "RPBE": 10.3, "spread": 0.3}}}}, "structures": {"of": "the Si interstitial, at the interface, relaxed in r²SCAN", "cell_A": [[13.5521, 0.0, 0.0], [6.7438, 11.755, 0.0], [-0.2335, 0.089, 22.9267]], "interface_at_z_A": 11.46, "symbols": "Mo Mo Mo Mo Mo Mo Mo Mo Mo O O O O O O O O O O O O O O Si Si Si Si Si Si Si Si Si Si Si Si Si Si Si Si Si Si Si Si Si Si Si Si Si Mo Mo Mo Mo Mo Mo Mo Mo Mo Mo Mo Mo Mo Mo Mo Mo Mo Mo Mo Mo Mo Mo Mo Mo Mo Mo Mo Mo Mo Mo Mo Mo Mo Mo Mo Mo O O O O O O O O O O O O O O O O O O O O O O O O O O O O O O O O O O O O O O O O O O O O O O O O O O O O O O O O O O O O O O O O O O O O O O Mo Mo Si Si Si Si Si Si Si Si Si Si Si Si Si Si Si Si Si Si Si Si Si Si Si Si Si Si Si Si Si Si Si Si Si Si Si Si Si Si Si Si Si Si Si Si Si Si Si Si Si Si Si Si Si Si Si Si Si Si Si Si Si Si Si Si Si Si Si Si Si Si Si Si Si Si Si Si Si Si Si Si Si Si Si Si Si Si Si Si Si Si Si Si Si Si Si Si Si Si Si Si Si Si Si Si Si", "lowest_form_A": [[9.69, 11.63, 0.64], [14.15, 11.67, 0.77], [5.17, 3.84, 0.82], [18.68, 11.58, 0.72], [9.67, 3.85, 0.74], [7.37, 7.8, 0.74], [14.16, 3.92, 0.7], [11.91, 7.84, 0.81], [16.52, 7.82, 0.68], [17.23, 10.8, 21.85], [2.8, 5.29, 21.49], [13.62, 8.91, 21.53], [11.55, 3.5, 20.9], [8.48, 7.14, 22.01], [7.43, 2.56, 21.69], [2.37, 0.24, 21.64], [16.38, 7.92, 21.61], [1.94, 2.75, 22.06], [11.59, 6.01, 21.66], [11.33, 1.36, 22.0], [6.74, 5.06, 21.74], [12.47, 11.17, 21.88], [7.2, 9.37, 21.97], [5.21, 1.28, 0.84], [2.94, 2.71, 0.67], [9.55, 1.26, 0.92], [7.4, 2.48, 0.44], [7.38, 5.06, 0.49], [5.2, 6.38, 0.85], [13.56, 1.62, 1.1], [11.52, 3.01, 22.49], [11.93, 5.32, 0.37], [9.69, 6.48, 0.52], [9.78, 9.14, 0.86], [7.35, 10.4, 0.46], [16.52, 5.21, 0.25], [14.22, 6.48, 0.78], [14.21, 8.98, 0.28], [11.92, 10.47, 0.47], [18.68, 9.07, 0.96], [16.35, 10.42, 0.34], [10.86, 0.27, 20.84], [16.52, 6.66, 20.63], [13.0, 10.16, 20.71], [11.74, 5.02, 20.39], [7.98, 8.31, 20.95], [7.0, 3.8, 20.74], [2.15, 1.63, 20.87], [10.79, 9.75, 3.01], [15.33, 9.73, 3.0], [6.28, 1.9, 3.0], [6.3, 9.73, 3.01], [10.83, 1.88, 2.97], [8.55, 5.83, 2.93], [1.8, 1.89, 2.88], [13.08, 5.84, 2.95], [4.04, 5.84, 3.01], [11.93, 7.78, 5.2], [16.45, 7.78, 5.24], [14.17, 11.7, 5.22], [7.42, 7.78, 5.23], [18.7, 11.69, 5.23], [9.69, 3.86, 5.18], [9.65, 11.71, 5.2], [14.21, 3.85, 5.18], [5.16, 3.86, 5.21], [13.08, 5.82, 7.44], [4.02, 5.82, 7.47], [15.31, 9.77, 7.46], [8.54, 5.82, 7.44], [6.28, 9.71, 7.51], [10.8, 1.92, 7.39], [10.79, 9.74, 7.46], [1.79, 1.9, 7.44], [6.3, 1.9, 7.45], [14.29, 3.82, 9.72], [5.15, 3.86, 9.61], [16.44, 7.86, 9.68], [9.69, 3.88, 9.59], [7.47, 7.72, 9.74], [18.71, 11.68, 9.66], [11.97, 7.75, 9.63], [9.6, 11.67, 9.68], [14.13, 11.76, 9.69], [15.83, 9.7, 12.9], [15.28, 4.98, 13.04], [11.3, 8.33, 13.06], [10.11, 3.41, 12.57], [6.4, 6.7, 12.97], [5.49, 1.36, 12.6], [0.78, 0.35, 12.7], [18.26, 8.78, 12.57], [3.6, 3.29, 12.35], [13.54, 7.06, 12.82], [12.37, 2.22, 13.34], [8.78, 5.75, 12.71], [7.79, 0.32, 13.2], [9.47, 10.41, 13.0], [16.48, 11.4, 14.77], [15.31, 6.93, 14.76], [11.38, 10.28, 14.72], [10.49, 5.01, 14.55], [6.61, 8.84, 14.42], [5.48, 3.4, 14.22], [14.4, 1.72, 14.88], [4.43, 7.26, 14.64], [3.48, 1.58, 14.31], [13.2, 5.22, 14.61], [12.4, -0.04, 14.52], [8.14, 3.68, 14.22], [14.1, 10.09, 14.79], [9.3, 8.49, 14.67], [18.13, 10.59, 16.62], [3.38, 5.79, 16.49], [12.63, 9.08, 16.66], [11.94, 3.94, 16.47], [7.66, 7.51, 16.41], [6.94, 2.47, 16.21], [2.52, 0.73, 16.61], [16.56, 8.43, 16.51], [2.53, 3.34, 15.99], [11.6, 6.62, 16.16], [10.96, 1.46, 16.17], [6.65, 5.09, 15.82], [12.74, 11.74, 16.34], [8.02, 10.16, 16.19], [16.2, 10.28, 18.33], [14.84, 4.84, 17.74], [10.76, 8.07, 18.16], [9.99, 3.11, 17.98], [6.1, 6.28, 18.05], [5.38, 1.69, 18.18], [7.26, 11.65, 18.13], [4.86, 8.68, 18.37], [3.77, 3.86, 18.2], [13.3, 7.06, 18.06], [12.46, 2.05, 18.22], [8.62, 5.37, 17.53], [7.93, 0.75, 17.9], [9.69, 10.51, 18.23], [9.58, 0.62, 19.93], [15.42, 6.69, 19.45], [11.73, 9.81, 19.78], [10.56, 5.3, 19.3], [6.86, 7.85, 19.91], [5.61, 3.51, 20.0], [0.77, 1.66, 20.02], [4.45, 6.66, 19.98], [3.43, 1.96, 19.94], [13.22, 5.12, 19.76], [18.9, 11.8, 19.91], [8.21, 4.05, 19.71], [14.12, 10.87, 19.82], [9.27, 8.88, 20.2], [12.01, 2.52, 9.83], [5.17, 9.13, 9.92], [13.07, 11.02, 2.9], [4.03, 0.56, 2.94], [17.55, 11.04, 2.88], [8.53, 0.55, 2.99], [8.57, 3.21, 2.89], [6.3, 4.49, 2.92], [8.55, 11.04, 2.89], [13.07, 0.47, 3.06], [13.05, 3.31, 2.92], [10.81, 4.51, 2.84], [10.82, 7.14, 2.93], [8.51, 8.42, 2.93], [4.05, 3.23, 2.96], [15.31, 4.53, 2.88], [15.36, 7.15, 2.91], [13.06, 8.46, 2.91], [6.31, 7.12, 2.97], [17.54, 8.42, 3.01], [14.2, 9.1, 5.18], [11.93, 10.39, 5.22], [5.16, 9.09, 5.23], [16.43, 10.38, 5.19], [9.71, 1.25, 5.16], [7.43, 2.56, 5.2], [9.68, 9.09, 5.19], [7.41, 10.38, 5.23], [0.67, 1.26, 5.2], [11.94, 2.56, 5.18], [11.94, 5.18, 5.17], [9.66, 6.46, 5.16], [5.18, 1.25, 5.18], [2.9, 2.55, 5.18], [2.9, 5.18, 5.22], [14.18, 6.48, 5.17], [7.44, 5.17, 5.17], [5.15, 6.47, 5.2], [15.32, 7.14, 7.45], [13.06, 8.44, 7.46], [6.29, 7.12, 7.49], [17.58, 8.45, 7.5], [17.57, 11.04, 7.48], [8.56, 0.62, 7.44], [10.81, 7.12, 7.42], [8.56, 8.41, 7.48], [8.53, 11.03, 7.49], [13.06, 0.62, 7.47], [13.08, 3.22, 7.43], [10.82, 4.51, 7.46], [13.05, 11.06, 7.49], [4.04, 0.58, 7.42], [4.05, 3.22, 7.45], [15.33, 4.51, 7.51], [8.56, 3.23, 7.44], [6.28, 4.51, 7.46], [2.95, 5.3, 9.8], [14.2, 6.48, 9.68], [7.45, 5.11, 9.7], [5.15, 6.47, 9.74], [14.19, 9.15, 9.74], [16.38, 10.49, 9.74], [12.01, 5.15, 9.75], [9.74, 6.43, 9.62], [9.75, 9.04, 9.73], [16.72, 8.76, 11.9], [14.24, 1.24, 9.72], [9.71, 1.31, 9.67], [11.86, 10.38, 9.75], [5.13, 1.28, 9.65], [8.89, 11.52, 11.96], [2.93, 2.47, 9.64], [6.8, 0.61, 11.93], [7.38, 2.6, 9.72], [5.54, 7.89, 13.66], [4.51, 2.42, 13.37], [14.33, 6.04, 13.81], [13.39, 1.03, 13.83], [9.36, 4.48, 13.54], [15.25, 10.81, 13.92], [10.37, 9.38, 13.85], [17.87, 11.74, 15.52], [16.69, 7.1, 15.6], [12.72, 10.3, 15.62], [11.82, 5.19, 15.46], [7.89, 8.75, 15.42], [6.8, 3.65, 15.12], [2.35, 1.84, 15.45], [17.32, 9.48, 17.48], [2.74, 4.45, 17.13], [12.06, 7.7, 17.27], [11.34, 2.63, 17.22], [7.27, 6.05, 16.96], [6.56, 1.23, 17.18], [8.56, 11.2, 17.3], [5.55, 7.39, 19.08], [4.54, 2.75, 19.08], [14.2, 5.92, 18.76], [13.25, 0.92, 19.07], [9.35, 4.45, 18.64], [15.33, 11.5, 18.98], [10.36, 9.32, 19.1], [7.68, 6.69, 11.93], [12.29, 7.67, 11.96], [7.42, 10.32, 9.83], [15.81, 4.11, 11.75], [11.47, 2.66, 12.06]], "top_of_the_easiest_route_A": [[9.69, 11.63, 0.64], [14.15, 11.67, 0.77], [5.17, 3.84, 0.82], [18.68, 11.58, 0.72], [9.67, 3.85, 0.74], [7.37, 7.8, 0.74], [14.16, 3.92, 0.7], [11.91, 7.84, 0.81], [16.52, 7.82, 0.68], [17.23, 10.8, 21.85], [2.8, 5.29, 21.49], [13.62, 8.91, 21.53], [11.55, 3.5, 20.9], [8.48, 7.14, 22.01], [7.43, 2.56, 21.69], [2.37, 0.24, 21.64], [16.38, 7.92, 21.61], [1.94, 2.75, 22.06], [11.59, 6.01, 21.66], [11.33, 1.36, 22.0], [6.74, 5.06, 21.74], [12.47, 11.17, 21.88], [7.2, 9.37, 21.97], [5.21, 1.28, 0.84], [2.94, 2.71, 0.67], [9.55, 1.26, 0.92], [7.4, 2.48, 0.44], [7.38, 5.06, 0.49], [5.2, 6.38, 0.85], [13.56, 1.62, 1.1], [11.52, 3.01, 22.49], [11.93, 5.32, 0.37], [9.69, 6.48, 0.52], [9.78, 9.14, 0.86], [7.35, 10.4, 0.46], [16.52, 5.21, 0.25], [14.22, 6.48, 0.78], [14.21, 8.98, 0.28], [11.92, 10.47, 0.47], [18.68, 9.07, 0.96], [16.35, 10.42, 0.34], [10.86, 0.27, 20.84], [16.52, 6.66, 20.63], [13.0, 10.16, 20.71], [11.74, 5.02, 20.39], [7.98, 8.31, 20.95], [7.0, 3.8, 20.74], [2.15, 1.63, 20.87], [10.78, 9.73, 3.02], [15.32, 9.71, 3.0], [6.28, 1.88, 3.02], [6.29, 9.72, 3.02], [10.82, 1.86, 2.99], [8.54, 5.81, 2.94], [1.79, 1.87, 2.89], [13.06, 5.82, 2.95], [4.03, 5.82, 3.01], [11.91, 7.74, 5.2], [16.44, 7.75, 5.25], [14.17, 11.67, 5.24], [7.4, 7.74, 5.23], [18.69, 11.67, 5.24], [9.68, 3.83, 5.21], [9.63, 11.69, 5.21], [14.19, 3.82, 5.19], [5.16, 3.82, 5.23], [13.07, 5.76, 7.46], [4.01, 5.76, 7.46], [15.28, 9.73, 7.45], [8.54, 5.76, 7.48], [6.26, 9.68, 7.48], [10.8, 1.88, 7.48], [10.76, 9.7, 7.44], [1.74, 1.87, 7.47], [6.3, 1.85, 7.5], [14.28, 3.77, 9.81], [5.13, 3.8, 9.64], [16.4, 7.8, 9.65], [9.72, 3.82, 9.79], [7.43, 7.67, 9.71], [18.67, 11.63, 9.73], [11.94, 7.72, 9.6], [9.55, 11.63, 9.64], [14.14, 11.63, 9.78], [15.74, 10.1, 12.85], [15.37, 4.95, 13.14], [11.64, 8.53, 13.03], [10.1, 3.68, 11.95], [6.41, 6.76, 12.98], [5.38, 1.33, 12.49], [0.87, 0.19, 12.76], [18.66, 9.06, 12.43], [3.56, 3.29, 12.3], [13.65, 6.93, 12.71], [12.5, 2.11, 12.67], [8.81, 5.88, 12.72], [7.72, 0.64, 13.28], [9.65, 10.42, 12.91], [16.6, 11.66, 14.69], [15.39, 7.04, 14.68], [11.52, 10.51, 14.67], [10.69, 4.87, 14.27], [6.84, 8.95, 14.34], [5.64, 3.43, 14.01], [14.5, 2.08, 14.5], [4.48, 7.57, 14.57], [3.58, 1.7, 14.37], [13.31, 5.33, 14.73], [12.54, 0.34, 14.66], [8.32, 3.67, 14.05], [14.23, 10.42, 14.97], [9.55, 8.6, 14.67], [18.16, 10.62, 16.51], [3.47, 5.85, 16.35], [12.63, 8.98, 16.44], [11.93, 3.96, 16.42], [7.8, 7.38, 16.14], [7.01, 2.31, 15.97], [2.3, 0.75, 16.42], [16.58, 8.47, 16.54], [2.54, 3.39, 16.06], [11.48, 6.57, 16.14], [10.9, 1.5, 16.34], [6.76, 4.95, 15.81], [12.66, 11.68, 16.63], [8.1, 10.03, 16.33], [16.22, 10.44, 18.25], [14.84, 5.04, 17.64], [10.7, 8.22, 18.03], [10.03, 3.19, 18.06], [6.12, 6.44, 17.88], [5.35, 1.97, 18.03], [7.22, 11.68, 18.11], [4.87, 8.8, 18.39], [3.71, 4.05, 18.28], [13.19, 7.12, 18.07], [12.51, 2.15, 18.25], [8.62, 5.42, 17.58], [7.88, 0.91, 18.0], [9.7, 10.7, 18.28], [9.56, 0.64, 19.98], [15.35, 6.73, 19.51], [11.71, 9.8, 19.8], [10.54, 5.38, 19.35], [6.84, 7.82, 19.93], [5.58, 3.54, 20.04], [0.76, 1.64, 20.04], [4.42, 6.69, 19.88], [3.41, 2.0, 19.9], [13.19, 5.12, 19.7], [18.88, 11.82, 19.88], [8.2, 4.07, 19.72], [14.12, 10.85, 19.79], [9.23, 8.9, 20.15], [11.94, 2.54, 10.83], [5.09, 8.99, 10.29], [13.06, 11.01, 2.9], [4.02, 0.55, 2.94], [17.54, 11.02, 2.88], [8.53, 0.54, 3.01], [8.57, 3.19, 2.91], [6.3, 4.47, 2.93], [8.54, 11.02, 2.89], [13.06, 0.46, 3.07], [13.04, 3.29, 2.92], [10.8, 4.49, 2.86], [10.81, 7.12, 2.93], [8.51, 8.4, 2.93], [4.04, 3.21, 2.96], [15.3, 4.51, 2.9], [15.35, 7.13, 2.92], [13.05, 8.44, 2.91], [6.3, 7.1, 2.98], [17.53, 8.41, 3.02], [14.19, 9.07, 5.17], [11.91, 10.36, 5.22], [5.15, 9.06, 5.24], [16.43, 10.35, 5.19], [9.7, 1.23, 5.22], [7.42, 2.52, 5.23], [9.66, 9.06, 5.2], [7.39, 10.34, 5.25], [0.66, 1.23, 5.22], [11.93, 2.53, 5.22], [11.93, 5.14, 5.2], [9.64, 6.42, 5.17], [5.18, 1.22, 5.19], [2.88, 2.52, 5.19], [2.89, 5.14, 5.22], [14.17, 6.44, 5.17], [7.43, 5.14, 5.19], [5.14, 6.43, 5.21], [15.32, 7.09, 7.44], [12.99, 8.37, 7.39], [6.26, 7.08, 7.49], [17.58, 8.4, 7.56], [17.58, 11.01, 7.51], [8.55, 0.57, 7.48], [10.78, 7.07, 7.43], [8.52, 8.37, 7.48], [8.49, 10.99, 7.48], [13.04, 0.56, 7.49], [13.05, 3.17, 7.53], [10.8, 4.45, 7.53], [13.03, 11.01, 7.51], [4.01, 0.54, 7.43], [4.04, 3.17, 7.47], [15.3, 4.46, 7.51], [8.56, 3.18, 7.52], [6.28, 4.46, 7.5], [2.92, 5.21, 9.72], [14.14, 6.39, 9.73], [7.45, 5.07, 9.74], [5.08, 6.41, 9.77], [14.08, 8.96, 9.47], [16.43, 10.36, 9.7], [12.01, 5.08, 9.76], [9.71, 6.4, 9.69], [9.7, 8.99, 9.73], [14.77, 9.71, 11.55], [14.1, 1.22, 9.69], [9.78, 1.26, 9.74], [11.79, 10.31, 9.75], [5.09, 1.19, 9.66], [8.93, 11.46, 11.93], [2.9, 2.41, 9.66], [6.79, 0.7, 11.93], [7.37, 2.54, 9.78], [5.69, 8.05, 13.64], [4.55, 2.46, 13.32], [14.41, 6.07, 13.82], [13.44, 1.2, 13.61], [9.51, 4.47, 13.23], [15.26, 11.16, 13.99], [10.61, 9.49, 13.81], [17.94, 11.9, 15.54], [16.76, 7.22, 15.53], [12.77, 10.39, 15.68], [11.83, 5.18, 15.37], [8.09, 8.74, 15.37], [6.97, 3.58, 14.95], [2.32, 1.96, 15.36], [17.34, 9.57, 17.45], [2.75, 4.59, 17.1], [11.98, 7.7, 17.18], [11.36, 2.72, 17.27], [7.31, 6.04, 16.87], [6.54, 1.31, 17.16], [8.54, 11.23, 17.29], [5.54, 7.45, 19.02], [4.49, 2.88, 19.07], [14.14, 6.0, 18.74], [13.24, 0.96, 19.07], [9.35, 4.51, 18.68], [15.31, 11.57, 18.98], [10.33, 9.41, 19.07], [7.68, 6.74, 11.92], [12.81, 8.12, 11.94], [7.36, 10.25, 9.74], [15.63, 3.96, 11.88], [18.4, 10.74, 12.12]]}, "run_times": ["search for forms and paths on the learned potential PET-MAD (261 atoms): 28,253 s on 16 vCPUs (AMD EPYC).", "r²SCAN relaxations of forms, paths and saddles in the DFT code, 42 runs (261 atoms): 48 to 8,352 s each on 16 vCPUs (AMD EPYC, AMD EPYC 9755, Intel Xeon 6975P-C, Intel Xeon Platinum 8124M, Intel Xeon Platinum 8375C, Intel Xeon Platinum 8488C).", "search for forms and paths on the learned potential PET-MAD, 14 runs (82 to 261 atoms): 1 to 9,266 s each on 8 vCPUs (AMD EPYC, Intel Xeon).", "r²SCAN single point, with a search for lower electronic states, in the DFT code, 22 runs (260 to 433 atoms): 57 to 125 s each on one H100.", "PBEsol stresses of the perfect crystal, for its lattice, in the DFT code (3 atoms): 20 s on 16 vCPUs (AMD EPYC).", "PBEsol single point, with a search for lower electronic states, in the DFT code, 5 runs (261 to 433 atoms): 20 to 36 s each on one H100.", "RPBE stresses of the perfect crystal, for its lattice, in the DFT code (3 atoms): 19 s on 16 vCPUs (AMD EPYC).", "RPBE single point, with a search for lower electronic states, in the DFT code, 5 runs (261 to 433 atoms): 19 to 48 s each on one H100.", "PBEsol single point, with a search for lower electronic states, in the DFT code (260 atoms): 483 s on 32 vCPUs (Intel Xeon).", "RPBE single point, with a search for lower electronic states, in the DFT code (260 atoms): 374 s on 32 vCPUs (AMD EPYC).", "r²SCAN relaxations of forms, paths and saddles in the DFT code, 3 runs (82 atoms): 322 to 612 s each on 8 vCPUs (AMD EPYC, Intel Xeon).", "r²SCAN single point, with a search for lower electronic states, in the DFT code, 5 runs (81 to 82 atoms): 231 to 437 s each on 8 vCPUs (AMD EPYC).", "PBEsol single point, with a search for lower electronic states, in the DFT code, 5 runs (81 to 82 atoms): 78 to 253 s each on 8 vCPUs (AMD EPYC).", "RPBE single point, with a search for lower electronic states, in the DFT code, 5 runs (81 to 82 atoms): 99 to 266 s each on 8 vCPUs (AMD EPYC).", "r²SCAN relaxation (82 atoms): 74 s on 8 vCPUs (AMD EPYC).", "rev-vdW-DF2 stresses of the perfect crystal, for its lattice, in the DFT code (3 atoms): 36 s on 16 vCPUs (Intel Xeon).", "rev-vdW-DF2 single point, with a search for lower electronic states, in the DFT code, 2 runs (81 to 82 atoms): 112 to 113 s each on 8 vCPUs (AMD EPYC).", "r²SCAN relaxation (433 atoms): 16 s on one H100.", "rev-vdW-DF2 single point, with a search for lower electronic states, in the DFT code, 2 runs (432 to 433 atoms): 23 to 34 s each on one H100."]}